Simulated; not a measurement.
{"formula": "Ce2H4S", "space_group": "R-3m", "property": "effective masses", "method": {"name": "r²SCAN without spin–orbit coupling or phonons, as the bare bands' conductivity masses, averaged over each edge's carriers at 300 K", "program": "The DFT code and BoltzTraP2 26.3.1"}, "notes": ["A carrier's mass is the harmonic mean over directions.", "The distance to the next band is the least at one k-point, among the states within 0.1 eV of the edge.", "The masses are averaged over magnetic domains.", "A density-of-states mass is that of one band with both spins which would hold as many carriers.", "The moments are held in their order, which a real crystal may have lost at 300 K. Another order, even of nearly the same energy, can halve or double a heavy mass.", "Coordinates of k are in the reciprocal axes of the conventional cell.", "The remaining notes are on the crystal's structure and ground state.", "r²SCAN leaves the 4f electron of trivalent Ce at the Fermi level, which can make an insulator a metal. A partly filled 4f shell has several states in r²SCAN, and a calculation can end in one that is up to 0.1 eV per atom above the lowest.", "Beside the open 4f shell of trivalent Ce, Eu or Yb, the gap in r²SCAN usually opens at the 4f levels, and was 4 to 8 times too narrow in our tests on five oxides.", "r²SCAN can choose the wrong magnetic order, or give one to a crystal that really has none."], "caution": "Some of these results are doubtful; see the notes after them.", "values": {"electron_mass_mₑ": 5.1, "electron_masses_by_direction_mₑ": {"in the ab plane": 7.1, "along c": 3.3}, "electron_density_of_states_mass_mₑ": 6.9, "effective_density_of_conduction_states_at_300_K_per_cm3": 4.5e+20, "conduction_bottom_at": "zone-boundary point k = (0, 0.5, 1)", "distance_to_the_next_conduction_band_of_its_spin_eV": 0.03, "distance_to_the_conduction_bottom_of_the_other_spin_eV": 0.34, "hole_mass_mₑ": 9.6, "hole_masses_by_direction_mₑ": {"in the ab plane": 7.7, "along c": 20}, "hole_density_of_states_mass_mₑ": 6.2, "effective_density_of_valence_states_at_300_K_per_cm3": 3.9e+20, "valence_top_at": "Γ", "distance_to_the_next_valence_band_of_its_spin_eV": 0.0, "distance_to_the_valence_top_of_the_other_spin_eV": 1.47}, "structure": {"cell": {"a": 3.945, "c": 21.791}, "sites": [["Ce", "6c", 0, 0, 0.2453], ["H", "6c", 0, 0, 0.1358], ["H", "6c", 0, 0, 0.4317], ["S", "3a", 0, 0, 0]], "relaxed_in": "r²SCAN", "starting_structure": "a calculated one, made by putting other elements into a structure from the Materials Project or the Crystallography Open Database and relaxing it with the learned potential PET-OMat"}, "ground_state": {"method": "r²SCAN", "program": "dft", "energy_above_hull_meV_per_atom": 0, "magnetic_order": "ferromagnetic", "kind_of_order_is_decided_in_this_method": false}, "notes_on_the_results": {"notes": ["HSE06 puts the conduction bottom near k = (0.11, 0.11, 0), so the electrons' masses may differ from these.", "HSE06 puts the valence top at zone-boundary point k = (0.5, 0, 0.5), so the holes' masses may differ from these.", "The gap of these bands, 0.49 eV, is well under HSE06's, 2.46, so their edges may be other states than the real ones, or have other shapes.", "The conduction band may be cerium's 4f, which r²SCAN misplaces.", "The remaining notes are on the crystal's structure and ground state.", "The magnetic order is undecided, since an order that lay near or below parallel spins in rougher runs has no final run on this structure.", "A distortion to a lower symmetry strains the crystal by up to 0.7% and shifts atoms by up to 0.02 Å, which is averaged out in the structure that is given."], "on_the_method": {"known_error": "We have no test on magnets or on bands as narrow as its electrons' and holes', whose masses depend strongly on the functional, and whose real carriers often hop as small polarons."}}, "run_times": {"this_property": ["r²SCAN single point with band energies, 5 runs (7 atoms, 400 k-points, spin-polarised): from 25 s (bands at 320 k-points) to 45 s (bands at 301 k-points) on 16 vCPUs (Intel Xeon), summing to 2.7 min.", "BoltzTraP2, band interpolation and Boltzmann transport (7 atoms, 9 bands, 554 irreducible k-points): 14 s on 4 vCPUs (Intel Xeon).", "Together these used 44 vCPU-minutes."]}}